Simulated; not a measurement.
{"formula": "Ca(OH)Cl·4H2O", "space_group": "P-1", "property": "spin–orbit splittings at the band edges", "method": {"name": "r²SCAN with spin–orbit coupling", "program": "dft", "known_error": "In our tests on 11 semiconductors with no atom heavier than tellurium, r²SCAN's split-off energies were typically 5% under the measured ones (in Carrier and Wei, arXiv:cond-mat/0403409), while its gaps are usually too narrow, and its spin splittings have had only one test against measurement (Sakano et al., arXiv:1205.3005)."}, "notes": ["The bands, and so the gap, were made self-consistent with spin–orbit coupling, with no atom moved.", "The crystal has an inversion, which with time reversal keeps every level twofold, so no band's spins are split.", "The remaining notes are on the crystal's structure and ground state.", "The gap in r²SCAN+rVV10 is typically 20 to 30% too narrow, by our tests."], "structure": {"cell": {"a": 5.604, "b": 7.389, "c": 7.394, "alpha": 86.84, "beta": 71.74, "gamma": 85.98}, "sites": [["Ca", "2i", 0.1705, 0.476, 0.213], ["O", "2i", 0.125, 0.6593, 0.925], ["O", "2i", 0.1676, 0.657, 0.5032], ["O", "2i", 0.1915, 0.3062, 0.6964], ["O", "2i", 0.4553, 0.3096, 0.3463], ["O", "2i", 0.4618, 0.3362, 0.9209], ["H", "2i", 0.0557, 0.7843, 0.9341], ["H", "2i", 0.1161, 0.1878, 0.7234], ["H", "2i", 0.1279, 0.7818, 0.4681], ["H", "2i", 0.2968, 0.3085, 0.5555], ["H", "2i", 0.2932, 0.6676, 0.8217], ["H", "2i", 0.3149, 0.6678, 0.5493], ["H", "2i", 0.3639, 0.3238, 0.8305], ["H", "2i", 0.4315, 0.1854, 0.3221], ["H", "2i", 0.463, 0.7858, 0.0703], ["Cl", "2i", 0.1637, 0.0072, 0.2129]], "relaxed_in": "r²SCAN+rVV10", "starting_structure": "a guess, made by putting other elements into another crystal's structure, and relaxing or resizing it with learned potentials"}, "values": {"r²SCAN_gap_without_the_coupling_eV": 5.41, "r²SCAN_gap_with_the_coupling_eV": 5.41, "valence_top_at": "Γ", "conduction_bottom_at": "Γ", "valence_spin_splitting_meV": 0, "valence_spin_splitting_coefficient_α_eV_Å": 0, "conduction_spin_splitting_meV": 0, "conduction_spin_splitting_coefficient_α_eV_Å": 0}, "ground_state": {"method": "r²SCAN+rVV10", "program": "dft", "energy_above_hull_meV_per_atom": 0, "magnetic_order": "none"}, "notes_on_the_results": {"notes": ["Without the coupling, neither edge is a threefold level that lies clear of the other bands, so no split-off energy is given."]}, "run_times": {"this_property": ["r²SCAN single point, 2 runs (32 atoms): 6 s (36 k-points) and 11 s (168 k-points) on 16 vCPUs (Intel Xeon).", "r²SCAN single point with band energies, 2 runs (32 atoms, 36 k-points): 5 s (bands at 154 k-points) and 15 s (bands at 30 k-points) on 16 vCPUs.", "r²SCAN+SOC single point with band energies (32 atoms, 36 k-points, with a search for the band edges over many further k-points): 7 s on 16 vCPUs (AMD EPYC).", "Together these used 12 vCPU-minutes."]}}